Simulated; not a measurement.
{"formula": "RbNa2BO3", "space_group": "Pmmn", "property": "point defect", "of": {"defect": "Rb vacancy"}, "method": {"name": "r²SCAN supercell at one k-point, searched from several starting structures in PBEsol, corrected for its size, and set against HSE06's band edges", "program": "VASP 6.6.1, with our DFT code for the band edges and the permittivity, and pydefect 0.10.1 for the correction", "known_error": "This sort of defect wasn't checked systematically, but donors' levels deeper than 0.1 eV were 0.4 eV from measured ones on average, and anion vacancies' 0.6 eV, and localised holes were up to 0.8 eV too deep; formation energies were 0.5 eV off for Schottky and Frenkel pairs, nearly all in halides, and a like calculation of neutral oxygen vacancies was 0.8 eV off."}, "notes": ["Charges from +1 to −1 were calculated, in a supercell of 56 atoms whose images lie 10.0 Å apart. There, at one mean-value k-point, away from Γ, VASP relaxed five defect structures with PBEsol, and then, with r²SCAN, the best at each charge that the defect held. A relaxation stops, often at its first step in the second functional, once it is predicted to gain under 4 meV more in the first or 8 meV in the second, and that gain is counted. One that runs out of steps may have up to 50 meV left. The size correction (after Kumagai and Oba) uses a static permittivity of 6.0 to 7.1 by axis.", "The remaining notes are on the crystal's structure and ground state.", "The gap in r²SCAN is typically 20 to 30% too narrow, by our tests."], "caution": "Some of these results are doubtful; see the notes after them.", "values": {"host_band_gap_eV": 4.85, "stable_charges": [0, -1], "further_charges_may_be_stable": true, "transition_levels": [{"charges": "0/-1", "above_valence_band_eV": 1.42, "below_conduction_band_eV": 3.43, "kind": "hole localised at the defect"}], "formation_energy_with_fermi_level_at_valence_band_top_eV": {"0": 0.74, "-1": 2.16}, "formation_energy_with_fermi_level_in_mid_gap_eV": -0.27, "growth_for_these_energies": {"favours_the_defect": "most", "chemical_potentials_from_elements_at_0_K_eV": {"Rb": -1.99}, "in_equilibrium_with": ["O₂ gas at 1000 K and 1 bar", "solid Na₄B₂O₅ from the Materials Project"]}, "opposite_growth": {"chemical_potentials_from_elements_at_0_K_eV": {"Rb": 0.0}, "in_equilibrium_with": ["elemental Rb"], "adds_to_formation_energy_eV": 1.99}, "unpaired_electrons": {"0": 1, "-1": 0}, "capture_of_a_carrier": {"charge_before": 0, "captures": "electron", "zero_phonon_line_eV": 3.43, "relaxation_energy_eV": 0.92, "mean_phonon_energy_meV": 73, "huang_rhys_factor": 12.6, "classical_barrier_to_nonradiative_capture_eV": 1.7, "emission_peak_if_radiative_eV": 2.51, "emission_width_at_300_K_eV": 0.65}}, "structure": {"origin_choice": 2, "cell": {"a": 5.668, "b": 6.084, "c": 5.526}, "sites": [["Rb", "2a", 0.25, 0.25, 0.1104], ["Na", "4e", 0.25, 0.5187, 0.6343], ["B", "2b", 0.25, 0.75, 0.2133], ["O", "2b", 0.25, 0.75, 0.9639], ["O", "4f", 0.5398, 0.25, 0.655]], "relaxed_in": "r²SCAN", "starting_structure": "a measured one from the Crystallography Open Database"}, "ground_state": {"method": "r²SCAN", "program": "our DFT code", "energy_above_hull_meV_per_atom": 0, "magnetic_order": "none"}, "notes_on_the_results": {"notes": ["Aligned by the mean electrostatic potential, HSE06's valence-band top lies 0.83 eV below r²SCAN's, and its conduction-band bottom 0.16 eV above r²SCAN's, whose gap is 3.86 eV with the supercell's settings. Unless it is said below, a deep level stays put while those edges move, so its depth changes by that edge's shift.", "At the level (0/−1) the hole is localised on and around one O (one with 1 B, 2 Na and 3 Rb neighbours). Its energy is taken from the orbital that it empties, in the distorted cell with that orbital filled, since r²SCAN would spread it out, and moves with the valence-band top from r²SCAN to HSE06. It isn't known whether the defect can turn positive, since no starting structure put a second hole into the first one's distortion.", "At a charge of −1, its 8 nearest O (at first 2.86 to 3.43 Å away) move about 0.05 Å outwards, its 4 nearest B (at first 3.09 to 3.35 Å away) move about 0.05 Å outwards, and its 8 nearest Na (at first 3.10 to 3.46 Å away) move about 0.15 Å inwards. At a charge of 0 the defect has the localised hole. 51% of its orbital is on one O, with 45% in all on two more O nearby. The first O's bond to B, of 1.37 Å, hardly changes, its 2 bonds to Na, of 2.28 Å, lengthen by 0.11 Å, and its 3 bonds to Rb, of 2.87 to 3.16 Å, lengthen by between 0.06 and 0.15 Å.", "At a charge of 0 the defect can capture an electron from the conduction-band bottom, which frees 3.43 eV. The atoms then move, by 2.3 amu^½ Å in mass-weighted distance, and give 0.92 eV to phonons, so the emission peaks at 2.51 eV. Of that relaxation, 0.47 eV is the correction for the cell's size, mostly for the ions' polarisation beyond it. The motion and its forces are only those within the cell. By the forces that set off that motion, the phonons' mean energy is 73 meV, and so the Huang–Rhys factor is 13. That makes the band 0.61 eV wide at half its height in the cold, and 0.65 eV at 300 K. The two states' parabolas cross 1.7 eV up, which is the classical barrier to capture without light. Any error in HSE06's gap passes into these energies. Stiff modes rule the phonons' mean energy, so the Huang–Rhys factor is a lower bound. In our tests in GaN, this method's emission peaks were 0.15 to 0.9 eV too low.", "By this method a hole also traps itself in the perfect crystal, by 0.66 eV, so no more than the rest of its depth binds it to the defect.", "O₂ is taken as no richer than at 1000 K and 1 bar, and all else is at 0 K. With the Fermi level less than 2.69 eV below the conduction-band bottom its energy is below zero, so it would form until it had pushed the Fermi level back.", "HSE06 often makes so wide a gap too narrow, by a few tenths of an eV or, in the widest, by over 2 eV, so levels may lie further from one edge or both than is given, and one just inside the true gap may be missed. The edges' error also passes into the formation energies of charged states, and of those with a shallow or localised carrier."]}, "run_times": {"this_property": ["Our DFT code, r²SCAN single point (14 atoms, 54 k-points): 8 s on 4 vCPUs (AMD EPYC).", "Our DFT code, HSE06 single point (14 atoms, 36 k-points): 22 s on 16 vCPUs (AMD EPYC).", "Our DFT code, r²SCAN single point with band energies (14 atoms, 108 k-points, bands at 4 k-points): 9 s on 4 vCPUs (AMD EPYC).", "Our DFT code, r²SCAN DFPT Γ-point phonons, permittivity and Born charges with their ground state (14 atoms, 54 k-points, further k-points of its own for the field's response): 25 s on 16 vCPUs (AMD EPYC).", "pydefect, finite-size charge corrections, 14 runs: 1 to 4 s each on 4 vCPUs (AMD EPYC), summing to 38 s.", "Its runs, timed or not, include those on the perfect crystal, and any on an element, but not those behind its hull of competing phases."]}}